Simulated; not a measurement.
{"formula": "Cs2PbBe2Se4", "space_group": "C2/m", "property": "spin–orbit splittings at the band edges", "method": {"name": "r²SCAN with spin–orbit coupling", "program": "dft", "known_error": "In our tests on 11 semiconductors with no atom heavier than tellurium, r²SCAN's split-off energies were typically 5% under the measured ones (in Carrier and Wei, arXiv:cond-mat/0403409), while its gaps are usually too narrow, and its spin splittings have had only one test against measurement (Sakano et al., arXiv:1205.3005)."}, "notes": ["The bands, and so the gap, were made self-consistent with spin–orbit coupling, with no atom moved.", "The crystal has an inversion, which with time reversal keeps every level twofold, so no band's spins are split.", "Coordinates of k are in the reciprocal axes of the conventional cell.", "The remaining notes are on the crystal's structure and ground state.", "Without spin–orbit coupling, the gap in r²SCAN+rVV10 of a compound of Pb, Bi or Po can be far wider than the real one, as it is in PbTe and Bi₂Te₃.", "With spin–orbit coupling a gap in r²SCAN+rVV10 is usually too narrow, so it needn't be nearer the real one than the gap without."], "values": {"r²SCAN_gap_without_the_coupling_eV": 1.48, "r²SCAN_gap_with_the_coupling_eV": 1.32, "valence_top_at": "near k = (0.96, 0.15, −0.52)", "conduction_bottom_at": "zone-boundary point k = (0, 0, 0.5)", "valence_spin_splitting_meV": 0, "valence_spin_splitting_coefficient_α_eV_Å": 0, "conduction_spin_splitting_meV": 0, "conduction_spin_splitting_coefficient_α_eV_Å": 0}, "structure": {"cell": {"a": 15.956, "b": 4.03, "c": 8.336, "beta": 110.74}, "sites": [["Cs", "4i", 0.1324, 0, 0.524], ["Pb", "2a", 0, 0, 0], ["Be", "4i", 0.323, 0, 0.0343], ["Se", "4i", 0.2074, 0, 0.1362], ["Se", "4i", 0.4573, 0, 0.2286]], "relaxed_in": "r²SCAN+rVV10", "starting_structure": "a calculated one from the Alexandria database"}, "ground_state": {"method": "r²SCAN+rVV10", "program": "dft", "energy_above_hull_meV_per_atom": 53, "magnetic_order": "none"}, "notes_on_the_results": {"notes": ["Without the coupling, neither edge is a threefold level that lies clear of the other bands, so no split-off energy is given."]}, "run_times": {"this_property": ["r²SCAN single point, 2 runs (9 atoms): 12 s (36 k-points) and 26 s (160 k-points) on 4 vCPUs (Intel Xeon).", "r²SCAN single point with band energies, 4 runs (9 atoms, 36 k-points): from 17 s (bands at 15 k-points) to 38 s (bands at 86 k-points) on 4 vCPUs (Intel Xeon), summing to 1.8 min.", "r²SCAN+SOC single point with band energies (9 atoms, 36 k-points, with a search for the band edges over many further k-points): 12 s on 16 vCPUs (Intel Xeon).", "Together these used 13 vCPU-minutes."]}}